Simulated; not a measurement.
{"material": "amorphous SiO₂/largely crystalline HfO₂ with an oxide layer of 75% Zr and 25% Na", "family": "dipole layers between amorphous silica and largely crystalline hafnia", "design": {"dopant": "Zr", "codopant": "Na", "share": 25}, "added_cations_1e14_per_cm2": {"Na": 1.81, "Zr": 5.44}, "method": "Learned potentials made this structure. NEP89 quenched the two films, and PET-MAD relaxed them, and then, with every mass set to 25 u, melted the middle of the stack at 5000 K, held it at 3200 K for 4.5 ps, cooled it to 1400 K in 9 ps and then to 100 K, and relaxed it. r²SCAN at 500 eV (PAW, Γ point, dipole correction) then relaxed it for up to 12 steps, towards 0.12 eV/Å. Atoms tagged 0 stayed where the potentials put them, and those tagged 2 moved as one body. The undoped stacks' and crystalline oxides' values were calculated beforehand in the DFT code, with the same PAW files. A threshold shift is the vacuum step of a blank, which is the same stack with a layer of HfO₂, less this stack's.", "check_against_measurements": "This method missed its check: for six elements, differences between mean shifts were 0.32 V off, where 0.25 was allowed and predicting no change gives 0.44. That supports a large change's direction, and not its size. The other quantities are unchecked. No measured shift was compared for Na. No measured shift was compared for Zr.", "limits": "There is no silicon channel, gate metal or fixed charge, and the layer was put at the interface by hand. The potentials have no explicit long-range electrostatics. PET-MAD's energies favour large dipoles more than r²SCAN's do, so it probably exaggerates differences between layers. The slab's free faces can set its gap. The melt's height is fixed by an assumed volume for each oxide, which the added thickness mostly repeats.", "note": "This is one small glass. Its step scatters from glass to glass by 0.6 to 1.2 V, depending on the layer, so only the mean of many is a prediction. A state's shares are as the DFT code divides it among the atoms, and another division would give other shares.", "zero_of_the_shifts": "The blank only adds HfO₂ to HfO₂, which should shift nothing, yet its vacuum step lies 0.26 ± 0.05 V from that of the stack with no layer, for an unknown cause. So the zero of these shifts is unsure by about that much, and those from the blank were mostly more negative than the measured ones.", "threshold_shift_of_all_cells_V": {"mean": -0.462, "standard_error": 0.076, "cells": 128, "mean_from_the_stack_with_no_layer": -0.198}, "r2SCAN": {"vacuum_step_hafnia_less_silica_eV": -1.743, "slab_gap_eV": 4.074, "highest_filled_state_shares": {"O": 0.95, "Si": 0.01, "Hf": 0.03, "Zr": 0.01, "Na": 0.0}, "lowest_empty_state_shares": {"O": 0.34, "Si": 0.02, "Hf": 0.06, "Zr": 0.58, "Na": 0.0}, "threshold_shift_V": 0.326, "largest_force_left_eV_per_angstrom": 0.1, "dopants": {"Na": {"effective_coordination_number": 5.52, "oxygen_bond_angstrom": 2.501, "share_of_its_oxygens_on_Si": 0.62, "share_of_its_oxygens_on_Hf": 0.69}, "Zr": {"effective_coordination_number": 5.91, "oxygen_bond_angstrom": 2.113, "share_of_its_oxygens_on_Si": 0.5, "share_of_its_oxygens_on_Hf": 0.66}}, "Si_O_Si_bridges": 37, "oxygens_on_one_Si": 22, "O_O_bonds": 0}, "structure_from_the_learned_potentials": {"cell_angstrom": [10.5, 10.5, 29.0], "elements": "O O O O O O Si O O O O O Si Si O O Si O O Si O O Si Si O O O Si O Si Si O O O O O Si O O O Si O O Si Si Si O Si Si Si Si Si O O Si Si O O O O O Si O O Si O O O O O O O Hf O Hf Hf O Hf Hf Hf O Hf O O O O O O O Hf Hf O Hf Hf O O O O Hf O O O Hf O O O O Hf O O O O O Hf O O O Hf Hf Hf O Hf O O O Hf Hf O O O O O O O O O O Hf Hf O O O Hf O Zr Zr O O O O O Zr Zr O O Na Zr O Na O Zr O O O O", "tags": "110111010000111101000011111101010110011010100010111110011111100110000001211121212222122121212111212211212112111221112111122221221122122221211122111111111111111111111", "positions_angstrom": [[3.336, 0.333, 17.403], [5.93, 2.2, 12.835], [5.738, 10.232, 6.285], [6.328, 3.928, 14.574], [6.483, 6.988, 13.557], [4.986, 2.387, 9.531], [6.43, 6.566, 7.514], [0.116, 4.759, 11.381], [1.25, 0.537, 7.398], [0.655, 1.933, 5.278], [3.642, 8.702, 6.723], [6.142, 5.999, 9.035], [9.949, 7.296, 16.364], [3.569, 7.19, 10.623], [10.035, 1.384, 9.117], [5.132, 9.348, 12.749], [0.728, 7.141, 7.914], [2.287, 1.869, 9.419], [9.621, 7.134, 5.368], [8.644, 1.46, 8.253], [10.139, 5.967, 7.672], [3.02, 0.403, 5.605], [4.412, 7.031, 16.071], [5.248, 2.748, 14.167], [4.518, 8.15, 14.93], [0.25, 3.709, 13.949], [8.257, 7.07, 11.247], [9.8, 4.175, 12.735], [0.461, 9.756, 5.173], [5.811, 8.469, 13.955], [0.999, 1.764, 8.435], [2.467, 6.019, 11.004], [2.16, 6.698, 7.262], [0.737, 7.056, 9.545], [8.616, 3.112, 12.425], [4.944, 6.432, 6.799], [1.363, 0.512, 5.782], [7.581, 2.613, 8.747], [6.846, 9.283, 14.878], [7.773, 0.113, 8.026], [3.821, 1.256, 9.504], [8.379, 9.39, 5.856], [0.61, 6.39, 15.747], [7.14, 9.61, 6.913], [4.124, 10.233, 6.663], [3.674, 7.267, 7.434], [7.201, 1.443, 10.878], [10.28, 2.947, 6.263], [0.856, 6.198, 10.936], [9.224, 7.135, 12.534], [3.724, 9.852, 12.068], [6.536, 2.634, 9.973], [0.281, 7.179, 12.091], [0.056, 8.493, 7.319], [9.87, 8.713, 5.866], [7.503, 1.881, 12.401], [2.738, 0.057, 13.16], [4.637, 7.591, 17.6], [5.795, 6.11, 16.044], [6.603, 4.012, 10.823], [0.12, 0.096, 13.923], [9.252, 5.818, 6.316], [8.962, 2.128, 6.801], [4.879, 6.701, 11.397], [1.646, 0.114, 14.389], [9.746, 4.379, 5.672], [3.961, 7.389, 9.029], [6.796, 8.162, 7.577], [7.65, 5.815, 6.721], [4.055, 0.388, 8.156], [0.745, 3.134, 7.578], [3.989, 0.415, 10.87], [5.249, 6.717, 22.297], [8.795, 4.131, 19.932], [8.79, 0.498, 18.164], [8.705, 5.589, 18.547], [5.248, 2.833, 23.77], [6.679, 8.246, 19.702], [3.498, 4.129, 23.4], [3.45, 2.398, 16.371], [1.749, 2.834, 23.773], [7.0, 9.38, 23.398], [10.499, 0.351, 22.012], [6.998, 2.88, 21.816], [8.589, 3.751, 15.633], [5.251, 8.086, 23.768], [5.248, 0.026, 23.822], [5.409, 1.643, 15.434], [3.497, 2.879, 21.816], [0.024, 2.967, 19.571], [3.499, 9.38, 23.398], [8.867, 7.12, 20.148], [6.996, 4.13, 23.4], [1.598, 9.683, 17.282], [6.983, 6.639, 18.517], [5.043, 3.673, 16.928], [3.499, 0.352, 22.009], [6.978, 1.627, 18.122], [8.747, 6.716, 22.298], [0.002, 8.13, 21.812], [4.941, 9.424, 19.54], [8.775, 1.548, 20.038], [10.499, 9.377, 23.399], [1.846, 1.779, 20.223], [3.5, 5.602, 22.011], [3.416, 2.518, 18.453], [9.927, 8.9, 16.217], [1.748, 6.716, 22.296], [2.009, 7.836, 17.785], [8.048, 0.716, 13.305], [5.357, 4.2, 19.789], [8.749, 8.085, 23.769], [8.748, 0.026, 23.827], [6.937, 2.901, 19.71], [1.712, 1.435, 15.44], [8.986, 8.174, 13.69], [10.5, 2.877, 21.818], [8.822, 9.978, 14.609], [0.161, 8.133, 19.719], [3.594, 0.63, 19.439], [2.284, 9.57, 19.541], [5.25, 1.466, 22.298], [3.5, 8.129, 21.814], [1.748, 5.275, 23.823], [5.248, 5.276, 23.825], [5.404, 5.382, 18.079], [1.749, 1.466, 22.3], [8.75, 2.835, 23.773], [5.158, 6.889, 20.211], [5.255, 1.599, 20.24], [8.745, 5.276, 23.826], [6.997, 5.602, 22.011], [1.708, 6.988, 20.225], [7.002, 8.13, 21.813], [1.748, 8.084, 23.767], [7.001, 0.354, 22.01], [1.75, 0.025, 23.826], [3.276, 3.787, 19.914], [10.498, 4.13, 23.402], [10.417, 9.787, 18.632], [1.406, 4.398, 19.562], [10.232, 6.947, 18.039], [8.751, 1.467, 22.301], [10.496, 5.602, 22.012], [10.482, 3.016, 15.997], [1.632, 5.631, 17.42], [7.634, 9.437, 18.493], [3.051, 8.57, 11.31], [8.945, 5.574, 13.236], [3.419, 5.518, 18.668], [3.172, 6.043, 16.006], [7.371, 5.66, 14.831], [6.607, 5.973, 10.894], [3.722, 3.148, 14.353], [2.0, 9.393, 15.394], [2.251, 4.955, 14.194], [3.48, 7.84, 19.423], [8.564, 1.016, 16.16], [5.596, 9.892, 16.749], [10.45, 1.859, 17.844], [6.981, 2.741, 16.404], [7.246, 4.199, 17.944], [1.893, 3.785, 16.454], [8.52, 6.509, 16.279], [10.225, 4.398, 17.645]]}, "structure_after_r2SCAN": {"cell_angstrom": [10.5, 10.5, 29.0], "elements": "O O O O O O Si O O O O O Si Si O O Si O O Si O O Si Si O O O Si O Si Si O O O O O Si O O O Si O O Si Si Si O Si Si Si Si Si O O Si Si O O O O O Si O O Si O O O O O O O Hf O Hf Hf O Hf Hf Hf O Hf O O O O O O O Hf Hf O Hf Hf O O O O Hf O O O Hf O O O O Hf O O O O O Hf O O O Hf Hf Hf O Hf O O O Hf Hf O O O O O O O O O O Hf Hf O O O Hf O Zr Zr O O O O O Zr Zr O O Na Zr O Na O Zr O O O O", "tags": "110111010000111101000011111101010110011010100010111110011111100110000001211121212222122121212111212211212112111221112111122221221122122221211122111111111111111111111", "positions_angstrom": [[3.48, 0.441, 17.347], [6.056, 2.243, 12.817], [5.738, 10.232, 6.285], [6.489, 4.005, 14.517], [6.607, 7.066, 13.489], [5.007, 2.42, 9.502], [6.43, 6.566, 7.514], [0.2, 4.78, 11.343], [1.25, 0.537, 7.398], [0.655, 1.933, 5.278], [3.642, 8.702, 6.723], [6.142, 5.999, 9.035], [10.088, 7.387, 16.298], [3.64, 7.215, 10.628], [10.036, 1.386, 9.115], [5.271, 9.414, 12.663], [0.728, 7.141, 7.914], [2.301, 1.885, 9.401], [9.621, 7.134, 5.368], [8.644, 1.46, 8.253], [10.139, 5.967, 7.672], [3.02, 0.403, 5.605], [4.55, 7.142, 16.003], [5.387, 2.834, 14.131], [4.646, 8.241, 14.85], [0.367, 3.771, 13.905], [8.348, 7.09, 11.197], [9.899, 4.213, 12.696], [0.461, 9.756, 5.173], [5.944, 8.55, 13.877], [0.999, 1.764, 8.435], [2.546, 6.047, 11.012], [2.16, 6.698, 7.262], [0.776, 7.068, 9.538], [8.721, 3.152, 12.375], [4.944, 6.432, 6.799], [1.363, 0.512, 5.782], [7.595, 2.643, 8.713], [6.975, 9.358, 14.811], [7.773, 0.113, 8.026], [3.84, 1.29, 9.478], [8.379, 9.39, 5.856], [0.747, 6.467, 15.691], [7.14, 9.61, 6.913], [4.124, 10.233, 6.663], [3.674, 7.267, 7.434], [7.252, 1.474, 10.834], [10.28, 2.947, 6.263], [0.94, 6.218, 10.917], [9.317, 7.174, 12.479], [3.832, 9.894, 12.03], [6.557, 2.662, 9.941], [0.382, 7.206, 12.073], [0.056, 8.493, 7.319], [9.87, 8.713, 5.866], [7.609, 1.918, 12.342], [2.885, 0.12, 13.138], [4.778, 7.713, 17.527], [5.929, 6.216, 15.972], [6.65, 4.032, 10.806], [0.258, 0.168, 13.884], [9.252, 5.818, 6.316], [8.962, 2.128, 6.801], [4.964, 6.753, 11.397], [1.783, 0.188, 14.346], [9.746, 4.379, 5.672], [3.961, 7.389, 9.029], [6.796, 8.162, 7.577], [7.65, 5.815, 6.721], [4.055, 0.388, 8.156], [0.745, 3.134, 7.578], [4.055, 0.457, 10.837], [5.407, 6.861, 22.238], [8.949, 4.248, 19.878], [8.938, 0.601, 18.11], [8.855, 5.696, 18.488], [5.406, 2.977, 23.711], [6.839, 8.351, 19.634], [3.657, 4.273, 23.341], [3.589, 2.494, 16.327], [1.907, 2.978, 23.713], [7.158, 9.524, 23.338], [10.657, 0.494, 21.952], [7.157, 3.023, 21.756], [8.736, 3.832, 15.605], [5.409, 8.229, 23.709], [5.407, 0.169, 23.763], [5.548, 1.741, 15.403], [3.655, 3.022, 21.756], [0.185, 3.085, 19.507], [3.657, 9.524, 23.338], [9.028, 7.231, 20.089], [7.155, 4.273, 23.341], [1.74, 9.798, 17.227], [7.13, 6.742, 18.458], [5.199, 3.773, 16.875], [3.657, 0.495, 21.949], [7.139, 1.737, 18.081], [8.905, 6.859, 22.239], [0.16, 8.274, 21.752], [5.101, 9.542, 19.458], [8.939, 1.666, 19.984], [10.657, 9.521, 23.34], [1.998, 1.9, 20.163], [3.658, 5.746, 21.952], [3.585, 2.633, 18.405], [10.068, 8.989, 16.16], [1.906, 6.859, 22.236], [2.137, 7.952, 17.754], [8.187, 0.744, 13.213], [5.516, 4.328, 19.727], [8.907, 8.228, 23.71], [8.906, 0.17, 23.768], [7.096, 3.025, 19.648], [1.864, 1.516, 15.385], [9.101, 8.212, 13.647], [10.658, 3.021, 21.759], [8.955, 10.046, 14.545], [0.329, 8.237, 19.648], [3.756, 0.736, 19.382], [2.438, 9.692, 19.487], [5.408, 1.61, 22.238], [3.658, 8.272, 21.754], [1.907, 5.419, 23.764], [5.406, 5.419, 23.765], [5.554, 5.486, 18.003], [1.907, 1.609, 22.24], [8.908, 2.979, 23.713], [5.311, 7.02, 20.154], [5.406, 1.733, 20.183], [8.903, 5.419, 23.767], [7.156, 5.745, 21.951], [1.873, 7.105, 20.174], [7.16, 8.274, 21.753], [1.906, 8.228, 23.708], [7.159, 0.497, 21.95], [1.908, 0.169, 23.766], [3.444, 3.912, 19.854], [10.656, 4.273, 23.342], [10.56, 9.887, 18.578], [1.564, 4.514, 19.507], [10.38, 7.052, 17.972], [8.909, 1.611, 22.242], [10.655, 5.746, 21.953], [10.631, 3.115, 15.945], [1.785, 5.735, 17.361], [7.792, 9.534, 18.424], [3.136, 8.601, 11.316], [9.05, 5.616, 13.193], [3.576, 5.635, 18.617], [3.318, 6.143, 15.966], [7.507, 5.756, 14.773], [6.675, 5.995, 10.881], [3.87, 3.259, 14.322], [2.132, 9.468, 15.354], [2.393, 5.045, 14.125], [3.635, 7.959, 19.364], [8.694, 1.073, 16.105], [5.741, 9.99, 16.675], [10.6, 1.954, 17.783], [7.133, 2.832, 16.354], [7.397, 4.302, 17.886], [2.039, 3.878, 16.416], [8.661, 6.602, 16.223], [10.376, 4.494, 17.601]]}, "run_times": ["melt and quench of 2 cells with the learned potential PET-MAD, 64 runs (165 atoms): 2,110 to 6,546 s each on 4 vCPUs (AMD EPYC, Intel Xeon).", "r²SCAN relaxation, 128 runs (165 atoms): 109 to 1,124 s each on 16 vCPUs (AMD EPYC, Intel Xeon).", "HSE06 single point, 4 runs (165 atoms): 453 to 757 s each on 16 vCPUs (AMD EPYC)."]}